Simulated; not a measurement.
{"formula": "Zr8Ga2C3N3", "space_group": "P-3m1", "property": "Bader charges", "method": {"name": "r²SCAN, with Bader's analysis of the density", "program": "our DFT code", "known_error": "In our tests on over 100 crystals, our DFT code's and VASP's mean charges of an element differed by 0.01 e in the median, and by about 0.3 e at most, in perchlorates, where our DFT code's match a calculation with all the electrons."}, "notes": ["Sites are numbered by element in the order of the structure's list, and are given only where an element's atoms differ by 0.05 e or more.", "A Bader charge is not an oxidation state: in a salt it's usually smaller, and in an alloy it also counts how the atoms share the space.", "Our own script averages the atoms' charges, and gives any maximum of the density on a bond between two like atoms of a non-metal or metalloid to those atoms.", "Electrons between the atoms, as in an electride, count as an atom's unless the density has a maximum there."], "values": {"mean_charges_e": {"Zr": 1.8, "Ga": -1.11, "C": -2.08, "N": -1.97}, "charges_of_unlike_sites_e": {"Zr1": 1.71, "Zr2": 1.56, "Zr3": 1.94, "Zr4": 1.98}, "mean_basin_volumes_Å3": {"Zr": 12.8, "Ga": 24.6, "C": 14.4, "N": 12.8}}, "structure": {"cell": {"a": 3.308, "c": 24.607}, "sites": [["Zr", "2c", 0, 0, 0.1612], ["Zr", "2c", 0, 0, 0.344], ["Zr", "2d", "1/3", "2/3", 0.0536], ["Zr", "2d", "1/3", "2/3", 0.4457], ["Ga", "2d", "1/3", "2/3", 0.2536], ["C", "1a", 0, 0, 0], ["C", "2d", "1/3", "2/3", 0.8865], ["N", "1b", 0, 0, 0.5], ["N", "2d", "1/3", "2/3", 0.6056]], "relaxed_in": "r²SCAN", "starting_structure": "a calculated one from the Open Quantum Materials Database"}, "ground_state": {"method": "r²SCAN", "program": "our DFT code", "energy_above_hull_meV_per_atom": 62, "magnetic_order": "none"}, "run_times": {"this_property": ["Our DFT code, r²SCAN single point with Bader charges (16 atoms, 450 k-points): 12 s on 16 vCPUs (AMD EPYC)."]}}